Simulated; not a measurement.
{"formula": "C10H10Cl4MnN2", "space_group": "C2/c", "property": "lattice thermal conductivity", "of": {"temperature_K": 300}, "method": {"name": "the phonons' Boltzmann equation with three-phonon, four-phonon and isotope scattering but none by spins, and wave-like tunnelling between branches, on forces from r²SCAN+rVV10", "program": "The DFT code, phono3py 4.13 and FourPhonon 1.3, with our own scripts for the force constants", "known_error": "In our tests near 300 K, some in PBEsol, crystals that were too anharmonic for this method or had imaginary modes came out at 0.3 to 4 times the measured value."}, "notes": ["The forces are those of the antiferromagnetic state that was calculated, at 0 K. Heat that the spins carry is left out, and so is their scattering of phonons. That scattering would lower the lattice's part, above all where the spins are disordered. In our test at 300 K, MnF₂, MnO and MnTe, and NiO and Fe₂O₃ with a U, came out at 0.7 to 1.4 times their measured conductivities, but Cr₂O₃ at 3.4 times.", "An element's sites are numbered in the order in which the structure lists them.", "Wavevectors q are in the reciprocal axes of the conventional cell.", "The remaining notes are on the crystal's structure and ground state.", "Without a U, the gap in r²SCAN+rVV10 of a compound with moments on an open d shell can be several times too narrow.", "r²SCAN+rVV10 can choose the wrong magnetic order, or give one to a crystal that really has none."], "caution": "Some of these results are doubtful; see the notes after them.", "structure": {"cell": {"a": 15.368, "b": 12.605, "c": 6.797, "beta": 114.12}, "sites": [["N", "8f", 0.2316, 0.0842, 0.1419], ["H", "8f", 0.0501, 0.2485, 0.9069], ["H", "8f", 0.0754, 0.0899, 0.3258], ["H", "8f", 0.2165, 0.2437, 0.1862], ["H", "8f", 0.1994, 0.4132, 0.7415], ["H", "8f", 0.2422, 0.0769, 0.6005], ["Mn", "4e", 0, 0.419, 0.25], ["C", "8f", 0.0487, 0.0801, 0.835], ["C", "8f", 0.0891, 0.1747, 0.9395], ["C", "8f", 0.1028, 0.0132, 0.3958], ["C", "8f", 0.1812, 0.1744, 0.0949], ["C", "8f", 0.1952, 0.0088, 0.5488], ["Cl", "8f", 0.0998, 0.4394, 0.0233], ["Cl", "8f", 0.1115, 0.2831, 0.4825]], "relaxed_in": "r²SCAN+rVV10", "starting_structure": "a measured one from the Crystallography Open Database"}, "values": {"conductivity_W_per_m_K": null}, "ground_state": {"method": "r²SCAN+rVV10", "program": "dft", "energy_above_hull_meV_per_atom": 181, "magnetic_order": "antiferromagnetic", "kind_of_order_is_decided_in_this_method": false}, "notes_on_the_results": {"notes": ["The conductivity isn't settled, since the calculation gives its phonons a mean width of 8.2% of their frequencies, which is too wide for the method, whose limit is 8%. That width may be the method's error, since the crystal has stiff bonds, with phonons up to 3269 cm⁻¹, and where such bonds swing, as in a molecular ion, this method can overstate four-phonon scattering. Without four-phonon scattering, whose calculated rates are unsure once they are so high, the mean width would be 3.4%. The fitted force constants give no imaginary phonon.", "Much of the heat would pass by tunnelling between modes, which this method overestimates in a crystal of weakly bound layers, chains or molecules. The solution itself came to 1.44 W/(m K), as a mean over directions. That and the figures below may be far off, and count as no values. In our tests, crystals that were too anharmonic mostly came out at 0.4 to 0.9 times their measured conductivities, but CuI at 4 times. The force constants were fitted to the forces in 70 randomly displaced supercells, with Born charges found by perturbation theory with PBEsol+U, on the crystal as relaxed in that, with a U of 3.9 eV on Mn.", "By direction, the solution came to 1.06 W/(m K) along a, 1.90 along b and 0.89 along c, and its principal values are 0.63, 1.79 and 1.90. The lowest lies 28° from c. The lowest isn't settled, since much of it is tunnelling between modes, which this method overestimates across weakly bound layers or chains. The middle principal value, 1.79, may be too high, since 61% of it is tunnelling between modes, which this method overestimates across weakly bound chains or molecules.", "The heat capacity is 1.61 MJ/(m³ K). In displacements as large as classical thermal motion's, the cubic forces are 12% of the harmonic ones. The strongest bonds set that figure, which says little of a loosely held atom. Over all the modes, most of which carry little heat, the phonons' widths are on average 8.2% of their frequencies, and would be 3.4% without four-phonon scattering. Four-phonon collisions make 32% of the scattering of those that carry the heat.", "Half of the heat is carried by phonons below 46 cm⁻¹, and nine tenths below 98, in a spectrum that reaches 3269 and whose widest gap runs from 1662 to 3169. Half is carried by free paths of over 7.3 nm, in modes that hold 0.79% of the heat capacity. Half is carried by phonons that are faster than 2.4 km/s, and half by those that live longer than 2.1 ps. These medians follow whichever modes still carry the heat, so more scattering can raise them.", "By frequency, in steps of 20 cm⁻¹ from zero, the shares of the heat are 18, 17, 42, 7, 6, 3, 2 and 2%, with 4% above 160. By branch, counted from the lowest at each wavevector, the first 6 carry 18, 32, 9, 14, 5 and 2%, and the other 156 together 20%.", "These are the 8 modes with the largest shares of the heat on this mesh of 90 wavevectors, each with its number of equivalent wavevectors, its frequency, speed and lifetime, and their joint share: branch 2 at q = (1/3, 0, −1/5), ×2, 19 cm⁻¹, 2.5 km/s, 15 ps, 5.9%; branch 2 at q = (1/3, 1/3, 0), ×4, 42 cm⁻¹, 3.3 km/s, 4.3 ps, 4.8%; branch 4 at q = (1/3, 0, 0), ×2, 51 cm⁻¹, 6.3 km/s, 2.0 ps, 3.9%; branch 4 at q = (0, 0, 1/5), ×2, 57 cm⁻¹, 5.4 km/s, 1.9 ps, 3.7%; branch 2 at q = (0, 0, 1/5), ×2, 30 cm⁻¹, 3.0 km/s, 5.9 ps, 3.5%; branch 2 at q = (1/3, 0, 0), ×2, 18 cm⁻¹, 2.7 km/s, 9.2 ps, 3.4%; branch 2 at q = (0, 1/3, 0), ×2, 14 cm⁻¹, 1.5 km/s, 19 ps, 2.8%; branch 3 at q = (1/3, 0, −1/5), ×2, 41 cm⁻¹, 3.5 km/s, 3.3 ps, 2.6%. The modes nearest Γ also stand for the longer waves that the mesh misses, so their shares, and those of the lowest frequencies, depend on the mesh. The four-phonon rates are sampled at random, so the lifetime and share of a mode that is scattered mostly that way can be far off.", "It would be 24% higher without four-phonon scattering, the same with one isotope of each element, and the same by relaxation times, which treat every collision as resisting the flow. Tunnelling between modes gives 68% of it, or 0.98 W/(m K), which is left out of the shares of the heat above. Our own correction for the longest sound waves, which phono3py's mesh samples poorly, gives 6% of the conductivity. In grains of 100 nm, whose walls scatter every phonon, it is 1.39 W/(m K), or 97% as much. That includes 0.98 W/(m K) of tunnelling, which was calculated again with the walls' scattering added to the modes' widths. Of the heat in those grains, tunnelling aside, half is carried below 48 cm⁻¹ and nine tenths below 101, and the lowest three branches carry 57%. Tunnelling isn't calculated again for the mean values without four-phonon scattering and with one isotope of each element, but is held at 0.98 W/(m K).", "By the fitted force constants, the lowest optical mode at Γ is 54 cm⁻¹, with 53% of its kinetic energy on C (18% on C5 and 15% on C3), 17% on N and 11% on Cl; and the lowest mode of the waves that double the cell, at the zone-boundary point q = (1, 0, 0), is 19 cm⁻¹, with 40% of its kinetic energy on C (14% on C5 and 13% on C3), 29% on Cl (15% on Cl1 and 14% on Cl2), 14% on Mn and 11% on N. Under 40 cm⁻¹ the fit can be off by tens of cm⁻¹, and can hide a weak instability. A mode can be low because its atoms are heavy, so these shares needn't show which atom is held most loosely.", "At 300 K its phonons are strongly damped. Heat then also shifts their frequencies, which is left out, and can change the value by a third or more. The widths and the four-phonon share may be too high, and the conductivity too low, since the crystal has stiff bonds, with phonons up to 3269 cm⁻¹, and where such bonds swing, as in a molecular ion, this method can overstate four-phonon scattering. Hydrogen's zero-point motion is large, and its effect on the force constants is left out. In our test, r²SCAN gave LiH 1.5 times its measured conductivity, and NaH 3 times a pressed pellet's.", "In its harmonic spectrum, by frozen waves, a mode at Γ or on the zone's boundary is too soft, beside the calculation's noise, to be sure of its frequency or that it's real.", "The remaining notes are on the crystal's structure and ground state.", "The magnetic order is undecided, since the lowest states are too close to rank with confidence.", "The gap depends on the order: in r²SCAN+rVV10 and on the same k-points, another state, with a net moment of 5.0 μB per formula unit, has a gap that is 0.06 eV narrower."]}, "run_times": {"this_property": ["Drawing of randomly displaced supercells: 11 s on 4 vCPUs (AMD EPYC).", "r²SCAN+rVV10 single point, 74 runs (spin-polarised): from 36 s (162 atoms, 4 k-points) to 5.5 min (270 atoms, 6 k-points) on 16 vCPUs (Intel Xeon), summing to 2.1 h.", "PBEsol+U single point (54 atoms, 18 k-points, spin-polarised): 10 s on 16 vCPUs (AMD EPYC).", "PBEsol+U relaxation, 2 runs (54 atoms, spin-polarised): 65 s (75 k-points, 2 steps) and 67 s (18 k-points, 11 steps) on 16 vCPUs (Intel Xeon).", "PBEsol+U single point with band energies, 3 runs (54 atoms, 75 k-points, spin-polarised): from 59 s (bands at 15 k-points) to 91 s (bands at 36 k-points) on 16 vCPUs (Intel Xeon), summing to 3.6 min.", "PBEsol+U DFPT permittivity and Born charges with their ground state (54 atoms, 36 k-points, further k-points of its own for the field's response, spin-polarised): 4.2 min on 16 vCPUs (Intel Xeon).", "phono3py and FourPhonon, phonon Boltzmann transport with three-phonon scattering and randomly sampled four-phonon processes, after a fit of force constants to given forces (54 atoms, 90 three-phonon q-points): 40 min on 16 vCPUs (Intel Xeon).", "Together these used 47 vCPU-hours."]}}